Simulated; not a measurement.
{"series": "P in place of Si at the interfaces of CoSi (B20)", "what_changes": "the other material or the faces that meet", "about": "These values are gathered from the members' own records, and the series may have further members that aren't given here. A pair of members is compared in the methods that have both. The methods disagree on it if two put it in opposite orders, each by more than any stated margin, and it's otherwise too close to tell if one is within that margin. Signs are counted likewise. A percentage is null where the mean size is within the margin. Agreement between methods doesn't show that they're right.", "quantities": [{"quantity": "segregation energy, in eV: the guest's lowest form at the interface less its lowest in the bulk, so negative where it's bound", "methods_and_checks": ["r²SCAN relaxations, from a learned potential's search, with the other methods as single points on those structures, scaled to their own lattices. They're at 0 K, with one guest in a small periodic cell. A guest is kept to its named sort of site, in the bulk too, though it may prefer another. In our tests on 6 cases at interfaces, twice the area moved the lowest segregation energy by 0.04 eV on average (8% of the mean size, and at most 0.11 eV), and the change in the work of separation by 0.07 eV on average (8% of the mean size, and at most 0.18 eV). Harder searches on other potentials found a form over 0.05 eV lower, in the bulk or at the interface, in none of 20 random cases, and on the faces in 4 of 20. None of those tests had a compound wire or SiO2. Too few measurements could be compared to pass or fail our segregation energies at interfaces. Against the only one, a loosely measured enthalpy at Al's interface with Al₂O₃, r²SCAN bound the guest too weakly, by 57% of the measured size."], "members": [{"member": "coincidence interface of B20 CoSi(001) with N-terminated TiN(111)", "note": "r²SCAN gives CoSi moments here that are probably that functional's error, and which have moved its values at such interfaces by up to about 30%. So the other methods are the better guide. In r²SCAN, at the interface, the final single point has forces of up to 0.36 eV/Å, so the form may lie somewhat lower. In r²SCAN and RPBE, at the interface, the cell without the guest is magnetic, which may be an artefact.", "r²SCAN": -0.54, "PBEsol": -0.43, "RPBE": -0.47}, {"member": "coincidence interface of B20 CoSi(001) with Ti-terminated TiN(111)", "note": "r²SCAN gives CoSi moments here that are probably that functional's error, and which have moved its values at such interfaces by up to about 30%. So the other methods are the better guide. In r²SCAN, at the interface, the cell without the guest is magnetic, which may be an artefact.", "r²SCAN": -0.94, "PBEsol": -0.87, "RPBE": -0.87}, {"member": "coincidence interface of B20 CoSi(001) with Ta-terminated WC-type TaN(0001)", "note": "r²SCAN gives CoSi moments here that are probably that functional's error, and which have moved its values at such interfaces by up to about 30%. So the other methods are the better guide. In r²SCAN, at the interface, the cell without the guest is magnetic, which may be an artefact.", "r²SCAN": -0.96, "PBEsol": -0.86, "RPBE": -0.85}, {"member": "coincidence interface of B20 CoSi(001) with O-terminated α-quartz SiO2(0001)", "note": "r²SCAN gives CoSi moments here that are probably that functional's error, and which have moved its values at such interfaces by up to about 30%. So the other methods are the better guide. In r²SCAN, PBEsol and RPBE, at the interface, the cell without the guest is magnetic, which may be an artefact. The clean interface already has Si on a site of the crystal's Co (0.2 Å from the plane) and Co on a site of the crystal's Si (1.7 Å from the plane). Sites here are named by their atoms in the clean cell. So a guest or vacancy in such an atom's place is really on the other sublattice, and its binding includes that antisite's removal, while the other element in its place restores the crystal's order.", "r²SCAN": -0.82, "PBEsol": -0.46, "RPBE": -0.63}], "agreement": {"margin": 0.05, "all methods": {"on_each_member's_sign": {"agree": 4, "disagree": 0}, "on_each_pair's_order": {"agree": 4, "disagree": 0, "too_close_to_tell": 2}}, "PBEsol against r²SCAN": {"on_each_member's_sign": {"agree": 4, "disagree": 0}, "on_each_pair's_order": {"agree": 4, "disagree": 0, "too_close_to_tell": 2}, "mean_difference": 0.16, "mean_absolute_difference_as_percent_of_the_mean_size": 19.6, "mean_absolute_difference_in_changes_between_members_as_percent_of_their_mean_size": 63.8}, "RPBE against r²SCAN": {"on_each_member's_sign": {"agree": 4, "disagree": 0}, "on_each_pair's_order": {"agree": 5, "disagree": 0, "too_close_to_tell": 1}, "mean_difference": 0.11, "mean_absolute_difference_as_percent_of_the_mean_size": 13.5, "mean_absolute_difference_in_changes_between_members_as_percent_of_their_mean_size": 29.0}}}]}